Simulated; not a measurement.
{"material": "F-43m BN(110) on P6₃/mmc Ti(0001)", "what": "A dielectric film's permittivity, and the inverse capacitance of its ideal interface, calculated in r²SCAN+rVV10", "check_against_measurements": "The interface capacitance from this method failed its check against measurements, so it is only an ideal, abrupt interface's and shouldn't be taken for a real device's. On six measured capacitors it did worse than guessing, being about 60 m²/F too low for two of amorphous Al₂O₃, for which sapphire stood in, and from 7 too low to 9 too high for the others. The permittivities were far better than guessing, but also missed the bars that were set beforehand: the static one through a few crystals with soft modes, and the electronic one narrowly.", "cell": {"method": "Both lattices are from r²SCAN+rVV10 in VASP, and the electrode is strained to fit the film. This is the pair's smallest fit, whose faces needn't be those that would grow. The learned potential PET-MAD, with D3's dispersion, relaxed 32 placings and chose the endings and how the two lie. r²SCAN+rVV10 in our DFT code then relaxed the stack to 0.01 eV/Å, within any symmetry that it nearly had, and with the electrode's last 3 Å held where that potential left it. The DFT runs have no spin. It wasn't searched for unstable modes, and nothing tests whether the two would react.", "film": {"bulk_lattice_lengths_A": [3.611, 3.611, 3.611], "atoms": 136, "thickness_between_outer_atoms_A": 20.5, "plane_at_the_interface_before_relaxing": "4 B and 4 N"}, "electrode": {"bulk_lattice_lengths_A": [2.93, 2.93, 4.638], "atoms": 25, "thickness_between_outer_atoms_A": 9.3, "plane_at_the_interface_before_relaxing": "5 Ti", "strain_in_the_plane": "+0.6% and −1.4%"}, "shortest_distance_across": "1.95 Å, from the electrode's Ti to the film's N"}, "definitions": "The permittivity is along the film's normal. For a film of thickness t, 1/C per area is t/(ε ε₀) plus this one interface's inverse capacitance, and a capacitor's other interface adds its own. t counts from where the film would begin if all its atoms had the density of its middle, and each Å by which that plane is moved into the film adds 11.29/ε m²/F. A negative value only means that the film acts thinner than t. The added oxide thickness is the same quantity in Å of SiO₂. The electrode's imperfect screening is included. A small part of that, the Fermi level's rise within its bands, was worked out from its levels outside the program. Here t counts from 1.09 Å above the electrode's highest atom. Our DFT code's own output counts t from the input's dielectric_boundary, midway between the two sides, and lacks that small part, so it prints another value.", "with_relaxed_ions": {"method": "r²SCAN+rVV10, on 6×4 k-points with 0.15 eV of Gaussian smearing. A charged sheet over the film draws in 3×10¹² electrons per cm², and the values come from a straight line through the potential's change in the film. The ions relax in its field, at 0 K, with the film free along its normal and in shear but clamped in its plane. Constant forces cancel those that the first relaxation left.", "program": "Our DFT code (PAW, 500 eV)", "known_error": "The permittivity was a median of 4% from measurements at room temperature, on 39 crystals, but four of the five measured above 30 came out 18 to 110% too high. The inverse capacitance failed its check, and in trials on about 40 stacks a thicker film, a tighter relaxation or an electrode's finer k-mesh moved it by up to 0.8 m²/F, but for one that then fell into another structure.", "errors_from_the_lines_bend_and_any_leak_alone": {"permittivity": 0.03, "inverse_capacitance_m2_per_F": 0.07}, "static_permittivity": 7.14, "inverse_interface_capacitance_m2_per_F": -1.8, "added_oxide_thickness_A": -0.6}, "with_frozen_ions": {"method": "r²SCAN+rVV10, on 6×4 k-points with 0.15 eV of Gaussian smearing. A charged sheet over the film draws in 3×10¹² electrons per cm², and the values come from a straight line through the potential's change in the film. The ions are frozen.", "program": "Our DFT code (PAW, 500 eV)", "known_error": "The permittivity was 5% too high on average, against 36 measured crystals. This inverse capacitance wasn't compared with measurements. A k-mesh twice as fine moved it by up to 0.3 m²/F on ten electrodes. VASP repeated it within 0.5 on five of the six stacks that had a value in both codes.", "errors_from_the_lines_bend_and_any_leak_alone": {"permittivity": 0.02, "inverse_capacitance_m2_per_F": 0.1}, "electronic_permittivity": 4.48, "inverse_interface_capacitance_m2_per_F": -1.6, "added_oxide_thickness_A": -0.6}, "bulk_crystal": {"method": "The dielectric response of the film's bulk crystal in r²SCAN+rVV10, along the film's normal, at 0 K and in a fixed cell", "program": "our DFT code", "known_error": "Against measurements, the electronic value was 5% too high on average (41 crystals). The static one was a median of 5% off (43), but up to 60% too high where a mode is soft, and over three times too high in rutile.", "pressure_at_this_lattice_GPa": -1.2, "static_permittivity": 6.94, "electronic_permittivity": 4.47}, "structure": {"about": "As relaxed above. The first 136 atoms are the film's.", "cell_in_the_plane_A": [[-5.106, 0.0], [-2.553, -7.221]], "symbols": "B N B N B N B N B N B N B N B N B N B N B N B N B N B N B N B N B N B N B N B N B N B N B N B N B N B N B N B N B N B N B N B N B N B N B N B N B N B N B N B N B N B N B N B N B N B N B N B N B N B N B N B N B N B N B N B N B N B N B N B N B N B N B N B N B N B N B N B N Ti Ti Ti Ti Ti Ti Ti Ti Ti Ti Ti Ti Ti Ti Ti Ti Ti Ti Ti Ti Ti Ti Ti Ti Ti", "positions_A": "-5.09 -3.79 37.18; -3.82 -0.85 37.39; -3.82 -1.81 36.18; -5.09 -2.69 36.15; -5.09 0.00 34.83; -3.82 -0.90 34.84; -3.82 -1.80 33.57; -5.09 -2.70 33.57; -5.09 0.00 32.29; -3.82 -0.90 32.29; -3.82 -1.80 31.02; -5.09 -2.71 31.02; -5.09 0.00 29.74; -3.82 -0.90 29.74; -3.82 -1.80 28.47; -5.09 -2.71 28.47; -5.09 -3.61 27.19; -3.82 -0.90 27.19; -3.82 -1.80 25.92; -5.09 -2.71 25.92; -5.09 0.00 24.64; -3.82 -0.90 24.64; -3.82 -1.80 23.37; -5.09 -2.71 23.37; -5.09 -3.61 22.10; -3.82 -0.90 22.09; -3.82 -1.80 20.81; -5.09 -2.71 20.82; -5.09 -3.61 19.55; -3.82 -0.89 19.53; -3.82 -1.81 18.25; -5.09 -2.70 18.28; -5.12 -3.64 17.05; -3.81 -0.91 16.95; -2.54 -3.79 37.18; -1.26 -0.85 37.39; -1.26 -1.81 36.18; -2.54 -2.69 36.15; -2.54 0.00 34.83; -1.26 -0.90 34.84; -1.26 -1.80 33.57; -2.54 -2.70 33.57; -2.54 0.00 32.29; -1.26 -0.90 32.29; -1.26 -1.80 31.02; -2.54 -2.71 31.02; -2.54 0.00 29.74; -1.26 -0.90 29.74; -1.26 -1.80 28.47; -2.54 -2.71 28.47; -2.54 -3.61 27.19; -1.26 -0.90 27.19; -1.26 -1.80 25.92; -2.54 -2.71 25.92; -2.54 0.00 24.64; -1.26 -0.90 24.65; -1.26 -1.80 23.37; -2.54 -2.71 23.37; -2.54 -3.61 22.10; -1.26 -0.90 22.10; -1.26 -1.80 20.83; -2.54 -2.71 20.82; -2.54 -3.61 19.55; -1.26 -0.90 19.57; -1.26 -1.83 18.31; -2.54 -2.70 18.29; -2.51 -3.63 17.06; -1.27 -0.93 17.13; -2.54 -0.18 37.18; -3.82 -4.46 37.39; -3.82 -5.42 36.18; -5.09 -6.30 36.15; -5.09 -3.62 34.83; -3.82 -4.51 34.84; -3.82 -5.41 33.57; -5.09 -6.32 33.57; -5.09 -3.61 32.29; -3.82 -4.51 32.29; -3.82 -5.41 31.02; -5.09 -6.32 31.02; -5.09 -3.61 29.74; -3.82 -4.51 29.74; -3.82 -5.41 28.47; -5.09 -6.32 28.47; -2.54 0.00 27.19; -3.82 -4.51 27.19; -3.82 -5.41 25.92; -5.09 -6.32 25.92; -5.09 -3.61 24.64; -3.82 -4.51 24.64; -3.82 -5.41 23.37; -5.09 -6.32 23.37; -2.54 0.00 22.09; -3.82 -4.51 22.09; -3.82 -5.42 20.81; -5.09 -6.31 20.82; -5.09 -7.22 19.54; -3.82 -4.51 19.53; -3.82 -5.41 18.24; -5.09 -6.30 18.24; -2.51 -0.07 17.03; -3.81 -4.42 16.93; -5.09 -0.18 37.18; -6.37 -4.46 37.39; -6.37 -5.42 36.18; -2.54 -6.30 36.15; -2.54 -3.62 34.83; -6.37 -4.51 34.84; -6.37 -5.41 33.57; -2.54 -6.32 33.57; -2.54 -3.61 32.29; -6.37 -4.51 32.29; -6.37 -5.41 31.02; -2.54 -6.32 31.02; -2.54 -3.61 29.74; -6.37 -4.51 29.74; -6.37 -5.41 28.47; -2.54 -6.32 28.47; -5.09 0.00 27.19; -6.37 -4.51 27.19; -6.37 -5.41 25.92; -2.54 -6.32 25.92; -2.54 -3.61 24.64; -6.37 -4.51 24.64; -6.37 -5.41 23.37; -2.54 -6.32 23.37; -5.09 0.00 22.09; -6.37 -4.51 22.09; -6.37 -5.41 20.82; -2.54 -6.31 20.81; -2.54 -7.22 19.54; -6.37 -4.52 19.54; -6.37 -5.43 18.24; -2.55 -6.30 18.24; -5.13 -0.08 17.02; -6.37 -4.50 17.02; -6.45 -4.17 6.00; -2.22 -2.72 8.17; -6.41 -4.18 10.58; -2.29 -2.67 12.82; -6.39 -4.08 15.05; -3.89 -5.62 6.00; -4.77 -4.17 8.17; -3.87 -5.59 10.54; -4.68 -4.19 12.92; -3.85 -5.72 15.17; -1.34 -1.28 6.00; -4.77 -7.05 8.17; -1.30 -1.27 10.55; -4.75 -7.05 12.81; -1.28 -1.29 15.22; -6.45 -7.06 6.00; -2.22 -5.61 8.17; -6.45 -7.08 10.55; -2.24 -5.64 12.88; -6.39 -7.09 15.07; -3.89 -2.73 6.00; -4.77 -1.28 8.17; -3.89 -2.72 10.55; -4.80 -1.36 12.93; -3.84 -2.77 15.27"}, "run_times": ["structure search with the learned potential PET-MAD and D3 (161 atoms): 485 s on 16 vCPUs (AMD EPYC).", "r²SCAN+rVV10 relaxation of the stack in our DFT code (161 atoms): 372 s on 32 vCPUs (AMD EPYC).", "r²SCAN+rVV10 gating of the stack with frozen ions in our DFT code (161 atoms): 639 s on 16 vCPUs (AMD EPYC).", "r²SCAN+rVV10 gating of the stack with relaxed ions in our DFT code (161 atoms): 1,325 s on 32 vCPUs (AMD EPYC).", "r²SCAN+rVV10 dielectric response of the bulk crystal in our DFT code (2 atoms): 13 s on 16 vCPUs (AMD EPYC)."]}